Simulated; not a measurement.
{"formula": "YMg", "space_group": "Pm-3m", "property": "relaxed structure and ground state", "method": {"name": "r²SCANh", "program": "dft", "in_general": "The crystal is relaxed with density functional theory in a plane-wave PAW code, using r²SCANh, a hybrid of r²SCAN with a tenth of exact exchange, with spin. DFT starts from a learned potential's guess (PET-MAD or PET-OMat) where that lies near the starting structure, and from the starting structure too where the guess goes far. A few collinear magnetic orders are tried wherever a moment survives, and the relaxation keeps the starting symmetry unless such an order lowers it. All this is at 0 K, for perfectly ordered crystals, without zero-point energy, spin–orbit coupling, a Hubbard U or long-range dispersion forces. Here r²SCAN relaxes each crystal first and searches its magnetic orders. r²SCANh then relaxes it again on a coarser k-mesh, and its energy is corrected to the usual mesh by the change that r²SCAN shows between the two. That leaves an error of about 2 meV per atom in an insulator, and up to 20 in a metal. Where both functionals give a crystal no moments and a gap of over 0.15 eV, and r²SCAN shows that the coarser mesh displaces its structure, that is corrected in the same way."}, "notes": ["r²SCANh began from r²SCAN's result, and ran on a coarser k-mesh. Its energy is corrected to the usual mesh by the change that r²SCAN shows between the two, which in a metal leaves it uncertain by 5 to 20 meV per atom."], "values": {"volume_Å3_per_atom": 27.87, "density_g_per_cm3": 3.37, "formation_energy_eV_per_atom": -0.109, "band_gap_eV": 0.0, "magnetic_order": "none"}, "structure": {"cell": {"a": 3.82}, "sites": [["Y", "1a", 0, 0, 0], ["Mg", "1b", 0.5, 0.5, 0.5]], "relaxed_in": "r²SCANh", "starting_structure": "a measured one from the Crystallography Open Database", "before_relaxation": {"space_group": "Pm-3m", "cell": {"a": 3.797}, "sites": [["Y", "1a", 0, 0, 0], ["Mg", "1b", 0.5, 0.5, 0.5]]}}, "measured": ["Measured at an unlisted temperature: a = 3.797 Å (Zanicchi et al., Journal of the Less-Common Metals 142, L31, 1988; COD 1539461). The relaxed volume is 1.8% larger."], "notes_on_the_results": {"notes": ["Relaxed YMg: space group Pm-3m, 2 atoms in the primitive cell, 27.87 Å³ per atom, 3.37 g/cm³", "Neighbours: Y has 8 Mg at 3.31 Å and 6 Y at 3.82 Å. Mg has 8 Y at 3.31 Å [cube]. The shortest Mg–Mg distance is 3.82 Å.", "Formation energy: −0.109 eV per atom, from hcp Y (space group P6_3/mmc, ferromagnetic in the lowest state that our search found in r²SCANh, unlike the real metal; the moments lower it by about 75 meV per atom) and hcp Mg (space group P6_3/mmc).", "Magnetism: no moments. No lower state with moments came from a search in r²SCAN.", "r²SCAN had relaxed the crystal to 27.76 Å³ per atom.", "Band gap (r²SCANh): none, so it is a metal."]}, "run_times": {"this_calculation": ["r²SCAN single point, 11 runs: from 2 s (2 atoms, 11×11×11 k-mesh, light settings) to 5 s (4 atoms, 512 k-points, spin-polarised, light settings) on 4 vCPUs (AMD EPYC), summing to 38 s.", "r²SCAN relaxation, 2 runs (2 atoms): 3 s (13×13×13 k-mesh, 2 steps) and 5 s (4,000 k-points, 4 steps) on 4 vCPUs (AMD EPYC).", "r²SCANh relaxation (2 atoms, 864 k-points, 3 steps): 29 s on 16 vCPUs (AMD EPYC).", "Together these used 11 vCPU-minutes."]}}